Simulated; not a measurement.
{"formula": "C10H9ClN2O4", "space_group": "P2_1", "property": "effective masses", "method": {"name": "r²SCAN+rVV10 without spin–orbit coupling or phonons, as the bare bands' conductivity masses, averaged over each edge's carriers at 300 K", "program": "The DFT code and BoltzTraP2 26.3.1"}, "notes": ["A carrier's mass is the harmonic mean over directions.", "The distance to the next band is the least at one k-point, among the states within 0.1 eV of the edge.", "A density-of-states mass gives the effective density of states at 300 K, and can lie under the conductivity mass where a band isn't parabolic.", "Values are capped at 50 mₑ. A heavier mass is only rough, and the interpolation's noise can make it far too light.", "Coordinates of k are in the reciprocal axes of the conventional cell.", "The remaining notes are on the crystal's structure and ground state.", "In a crystal of molecules, the gap in r²SCAN+rVV10 was typically 35 to 45% narrower than by G₀W₀ in our tests."], "values": {"electron_mass_mₑ": 27, "electron_masses_by_direction_mₑ": {"along a": 17, "along b": 19, "normal to the ab plane": "over 50"}, "electron_density_of_states_mass_mₑ": 16, "effective_density_of_conduction_states_at_300_K_per_cm3": 1.7e+21, "conduction_bottom_at": "near k = (0, 0.22, 0)", "distance_to_the_next_conduction_band_eV": 0.0, "hole_mass_mₑ": 7.5, "hole_masses_by_direction_mₑ": {"along b": 2.5, "at 4° from c": "over 50", "at 4° from the normal to the bc plane": "over 50"}, "hole_density_of_states_mass_mₑ": 16, "effective_density_of_valence_states_at_300_K_per_cm3": 1.6e+21, "valence_top_at": "near k = (0, 0.39, 0)", "distance_to_the_next_valence_band_eV": 0.0}, "structure": {"cell": {"a": 7.077, "b": 6.471, "c": 11.521, "beta": 106}, "sites": [["C", "2a", 0.0419, -0.0015, 0.4252], ["C", "2a", 0.0676, 0.9809, 0.3095], ["C", "2a", 0.1017, 0.5, 0.8015], ["C", "2a", 0.0948, 0.9864, 0.9226], ["C", "2a", 0.1909, 0.7175, 0.8167], ["C", "2a", 0.2017, 0.9934, 0.5265], ["C", "2a", 0.2565, 0.9584, 0.2956], ["C", "2a", 0.3419, 0.7498, 0.9408], ["C", "2a", 0.3882, 0.9707, 0.5101], ["C", "2a", 0.4178, 0.9542, 0.3962], ["H", "2a", 0.0763, 0.402, 0.2467], ["H", "2a", 0.058, 0.4557, 0.8814], ["H", "2a", 0.104, 0.5156, 0.5631], ["H", "2a", 0.1836, 0.0112, 0.6162], ["H", "2a", 0.2579, 0.7453, 0.743], ["H", "2a", 0.2763, 0.9436, 0.2058], ["H", "2a", 0.3465, 0.618, 1.0005], ["H", "2a", 0.4355, 0.435, 0.6133], ["H", "2a", 0.4889, 0.7828, 0.9334], ["O", "2a", 0.0017, 0.126, 0.9507], ["O", "2a", 0.2726, 0.926, 0.9935], ["O", "2a", 0.277, 0.4588, 0.4021], ["O", "2a", 0.4679, 0.4592, 0.2841], ["N", "2a", 0.0467, 0.8719, 0.8207], ["N", "2a", 0.4417, 0.4626, 0.3848], ["Cl", "2a", 0.2975, 0.3236, 0.7949]], "relaxed_in": "r²SCAN+rVV10", "starting_structure": "a measured one from the Crystallography Open Database"}, "ground_state": {"method": "r²SCAN+rVV10", "program": "dft", "energy_above_hull_meV_per_atom": 364, "magnetic_order": "none"}, "notes_on_the_results": {"notes": ["Electrons, whose edge lies at a point near k = (0, 0.22, 0): 16.9 mₑ along a, 19.1 along b and over 1000 normal to the ab plane, with a harmonic mean of 26.7. Their density-of-states mass, with all bands and valleys, is 16.4 mₑ. At the edge's own wavevector, the next band lies 0.14 eV higher. Among the states within 0.1 eV of the edge, that vertical distance falls to zero.", "Holes, whose edge lies at a point near k = (0, 0.39, 0): 2.55 mₑ along b, 140 at 4° from c and 270 at 4° from the normal to the bc plane, with a harmonic mean of 7.46. Their density-of-states mass, with all bands and valleys, is 15.9 mₑ. At the edge's own wavevector, the next band lies 0.07 eV lower. Among the states within 0.1 eV of the edge, that vertical distance falls to zero.", "The remaining notes are on the crystal's structure and ground state.", "Its volume ends 6% smaller than in the measured structure from which it began. The calculation leaves out thermal and zero-point expansion."], "on_the_method": {"known_error": "We have no test on crystals of molecules or on bands as narrow as its electrons' and holes', whose masses depend strongly on the functional, and whose real carriers often hop as small polarons."}}, "run_times": {"this_property": ["r²SCAN+rVV10 single point with band energies, 6 runs (52 atoms, 24 k-points): from 12 s (bands at 2 k-points) to 2.0 min (bands at 320 k-points) on 16 vCPUs, summing to 6.2 min.", "BoltzTraP2, band interpolation and Boltzmann transport (52 atoms, 4 bands, 502 irreducible k-points): 4 s on 4 vCPUs (AMD EPYC).", "Together these used 99 vCPU-minutes."]}}